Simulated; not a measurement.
{"formula": "Be2Am2SiO7", "space_group": "P-42_1m", "property": "effective masses", "method": {"name": "r²SCAN without spin–orbit coupling or phonons, as the bare bands' conductivity masses, averaged over each edge's carriers at 300 K", "program": "The DFT code and BoltzTraP2 26.3.1"}, "notes": ["A carrier's mass is the harmonic mean over directions.", "The distance to the next band is the least at one k-point, among the states within 0.1 eV of the edge.", "The moments are held in their order, which a real crystal may have lost at 300 K. Another order, even of nearly the same energy, can halve or double a heavy mass.", "Values are capped at 50 mₑ. A heavier mass is only rough, and the interpolation's noise can make it far too light.", "In reality an actinide's 5f bands are much changed by spin–orbit coupling and by correlation, which are left out, so the figures for any edge that is made of them are only a rough guide.", "The remaining notes are on the crystal's structure and ground state.", "Nearly all the compounds of Am from which the hull is built are copies of like elements' compounds, so a missing competing phase is likelier than usual.", "A partly filled 5f shell has several states in r²SCAN, and a calculation can end in one that is up to 0.1 eV per atom above the lowest, with another gap and another ranking of the magnetic orders. In our tests against measurement, r²SCAN bound trivalent americium too weakly, by about 0.8 eV for each Am atom, and tetravalent by 0.4. So it can make americium divalent where it really isn't.", "The ground state's moments on americium are the spins alone, without the orbital moments that spin–orbit coupling brings. In trivalent americium, the usual kind, the orbital moment cancels the spin, so americium may really have no moment.", "r²SCAN puts the filled 5f levels of americium too high and the empty ones too low, so the real gap may be much wider than r²SCAN's, as it was by 1.5 to 2 eV in our tests of three dioxides.", "The ground state's band edges weren't searched for again with spin–orbit coupling, so its gap with that may be too wide. The ground state's two gaps alone don't show whether spin–orbit coupling has inverted the bands.", "With spin–orbit coupling a gap in r²SCAN is usually too narrow, unless the bands are inverted, so it needn't be nearer the real one than the gap without.", "r²SCAN can choose the wrong magnetic order, or give one to a crystal that really has none."], "caution": "Some of these results are doubtful; see the notes after them.", "values": {"electron_mass_mₑ": "over 50", "electron_masses_by_direction_mₑ": {"in the ab plane": "over 50", "along c": "over 50"}, "electron_density_of_states_mass_mₑ": 23, "effective_density_of_conduction_states_at_300_K_per_cm3": 2.8e+21, "distance_to_the_next_conduction_band_of_its_spin_eV": 0.04, "hole_mass_mₑ": 47, "hole_masses_by_direction_mₑ": {"in the ab plane": 43, "along c": "over 50"}, "hole_density_of_states_mass_mₑ": 16, "effective_density_of_valence_states_at_300_K_per_cm3": 1.6e+21, "distance_to_the_next_valence_band_of_its_spin_eV": 0.0}, "structure": {"cell": {"a": 7.437, "c": 4.89}, "sites": [["Be", "4e", 0.1359, 0.6359, 0.0362], ["Am", "4e", 0.3393, 0.8393, 0.495], ["Si", "2a", 0, 0, 0], ["O", "2c", 0, 0.5, 0.1665], ["O", "4e", 0.142, 0.642, 0.7118], ["O", "8f", 0.0792, 0.8365, 0.1886]], "relaxed_in": "r²SCAN", "starting_structure": "a guess, made by putting other elements into another crystal's structure, with its cell estimated from like compounds, by learned potentials and a fit to DFT's volumes"}, "ground_state": {"method": "r²SCAN", "program": "dft", "energy_above_hull_meV_per_atom": 4, "magnetic_order": "antiferromagnetic"}, "notes_on_the_results": {"notes": ["Electrons: 120 mₑ in the ab plane and 400 along c, with a harmonic mean of 160. Their density-of-states mass, with all bands and valleys, is 23.1 mₑ. At the edge's own wavevector, the next band of its spin lies 0.07 eV higher. Among the states within 0.1 eV of the edge, that vertical distance falls to about 0.04 eV.", "Holes: 43.4 mₑ in the ab plane and 55 along c, with a harmonic mean of 46.6. Their density-of-states mass, with all bands and valleys, is 16.1 mₑ. At the edge's own wavevector, the next band of its spin lies 0.07 eV lower. Among the states within 0.1 eV of the edge, that vertical distance falls to zero.", "The gap of these bands, 0.65 eV, is well under HSE06's, 3.26, so their edges may be other states than the real ones, or have other shapes.", "The magnetic cell is twice as large as the crystal's primitive cell. That folds the bands, so the next band can be the same one, brought from another wavevector."], "on_the_method": {"known_error": "We have no test on magnets or on bands as narrow as its electrons' and holes', whose masses depend strongly on the functional, and whose real carriers often hop as small polarons."}}, "run_times": {"this_property": ["r²SCAN single point with band energies, 6 runs (48 atoms, 72 k-points, spin-polarised): from 4.3 min (bands at 18 k-points) to 13 min (bands at 160 k-points) on 16 vCPUs, summing to 50 min.", "BoltzTraP2, band interpolation and Boltzmann transport (48 atoms, 32 bands, 23 irreducible k-points): 10 s on 4 vCPUs (AMD EPYC).", "Together these used 13 vCPU-hours."]}}